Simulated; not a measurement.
{"formula": "LaRh3Pt2", "space_group": "P6/mmm", "property": "orbital make-up of the electronic states", "method": {"name": "r²SCAN, with Löwdin's projections of the states", "program": "our DFT code", "known_error": "In our tests on 61 crystals, our DFT code and VASP agreed within 0.05 eV on a centre and 1 point on a share nine times in ten, but another choice of orbitals often changes a share by 10 to 60% of itself, and typically moves a centre by 0.1 eV, or by 0.3 for an early metal's d and 0.7 for a metal's p."}, "notes": ["Our DFT code projects the states on free atoms' orbitals, made orthogonal by Löwdin's method, and our own script averages over energy, so counts and shares are approximate.", "A shell's centre is the mean energy of the middle 80% of its filled states, over all its element's atoms, and its marks are the means around their 10% and 90% points. Its count includes its share of the bonds, so a formally empty shell has one too.", "Energies are from the Fermi level, and states are counted down to −12 eV, or −17 for La 5d. A shell may have gaps between its marks, so its centre is a mean and needn't be a level. Weight in a distant band can pull a mark far out, and the centre too.", "Densities of states are of both spins, and are converged to about 5%, except beside narrow peaks and in dips. Those at the Fermi level are averaged over about 0.1 eV, so beside a steep edge they take in its tail.", "The rest of the states lies in shells that aren't named, such as most elements' outer s, or in no orbital, as between the atoms. Most metals' empty p shells aren't projected on, so their neighbours' counts and shares take in part of that weight.", "The d shell of La is wide enough to take in part of the neighbours' states, so its weight in the filled states and at the Fermi level can be too high.", "The f shell of La is empty in the free atom, so its count is mixed in from other states, and its weight in the filled states and at the Fermi level depends much on the projection.", "These states are calculated without spin–orbit coupling, which would split Pt 5d."], "values": {"filled_shells": {"La 5d": {"electrons_per_atom": 2.1, "centre_eV": -2.76, "lower_mark_eV": -5.4, "upper_mark_eV": -0.7}, "La 4f": {"electrons_per_atom": 0.2, "centre_eV": -1.94, "lower_mark_eV": -4.5, "upper_mark_eV": -0.4}, "Rh 4d": {"electrons_per_atom": 8.2, "centre_eV": -2.36, "lower_mark_eV": -5.0, "upper_mark_eV": -0.5}, "Pt 5d": {"electrons_per_atom": 8.8, "centre_eV": -3.31, "lower_mark_eV": -5.2, "upper_mark_eV": -1.0}}, "states_at_the_fermi_level_per_eV_per_atom": 0.74, "mean_states_per_eV_per_atom_in_ranges_from_the_fermi_level": {"−1.5 to 0 eV": 1.57, "−0.3 to 0 eV": 0.88, "0 to 0.3 eV": 0.77, "0 to 1.5 eV": 0.63}, "shares_at_the_fermi_level_percent": {"Rh 4d": 65, "Pt 5d": 19, "La 5d": 5, "La 4f": 1, "the rest": 10}, "states_at_the_fermi_level_per_eV_per_atom_of_its_element": {"La 5d": 0.2, "La 4f": 0.057, "Rh 4d": 0.95, "Pt 5d": 0.43}}, "structure": {"cell": {"a": 5.343, "c": 4.337}, "sites": [["La", "1a", 0, 0, 0], ["Rh", "3g", 0.5, 0, 0.5], ["Pt", "2c", "1/3", "2/3", 0]], "relaxed_in": "r²SCAN", "starting_structure": "a calculated one from the Alexandria database"}, "ground_state": {"method": "r²SCAN", "program": "our DFT code", "energy_above_hull_meV_per_atom": 33, "magnetic_order": "none"}, "notes_on_the_results": {"notes": ["Within 1.5 eV of the Fermi level the density of states, per eV and atom and averaged over about 0.1 eV, is highest (2.04) at −1.40 eV. Within 1.5 eV of the Fermi level it is lowest (0.34) at the upper end of that range."]}, "run_times": {"this_property": ["Our DFT code, r²SCAN single point with density of states (6 atoms, 8×8×8 k-mesh, 2,940-point k-mesh for the density of states): 25 s on 4 vCPUs (AMD EPYC)."]}}